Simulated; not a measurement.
{"formula": "FePd2Ag", "space_group": "R3m", "property": "plasma frequency and Fermi velocity", "method": {"name": "r²SCAN", "program": "The DFT code and BoltzTraP2 26.3.1", "known_error": "In our tests on 28 metals, its plasma frequencies missed the measured ones by 13% in the median and were mostly too high, most of all in the magnets Fe and FeSn, at 1.7 and 2.6 times the measured."}, "notes": ["BoltzTraP2 interpolated the bands from 338 irreducible k-points. The sums over the Fermi surface are at 300 K, without spin–orbit coupling. The plasma frequency is Drude's, unscreened. All electrons are taken to have one mean free path λ, which isn't calculated. Correlations that make electrons heavier are left out.", "These are the figures of the magnetic order that is given, and can change much with that order.", "The remaining notes are on the crystal's structure and ground state.", "r²SCAN puts the magnetic metals Cr, Fe and Co too low in energy beside many of their compounds, so one that has been made can seem unstable, most of all where that element is among its competing phases.", "r²SCAN can give a metal moments that are too large, or that the real one lacks, and can choose the wrong order."], "caution": "The crystal's structure or ground state is in some doubt; see the notes after the results.", "values": {"plasma_frequency_eV": 6.47, "rms_fermi_velocity_1e5_m_per_s": 6.67, "resistivity_times_mean_free_path_1e-16_ohm_m2": 9.11, "lowest_plasma_frequency_eV": 5.34, "highest_plasma_frequency_eV": 6.97, "resistivity_times_mean_free_path_along_best_axis_1e-16_ohm_m2": 7.48, "resistivity_times_mean_free_path_along_worst_axis_1e-16_ohm_m2": 16.2, "spin_polarisation_of_current_percent": 32}, "structure": {"cell": {"a": 2.785, "c": 26.705}, "sites": [["Fe", "3a", 0, 0, 0], ["Pd", "3a", 0, 0, 0.4103], ["Pd", "3a", 0, 0, 0.5896], ["Ag", "3a", 0, 0, 0.1668]], "relaxed_in": "r²SCAN", "starting_structure": "a calculated one from the Alexandria database"}, "ground_state": {"method": "r²SCAN", "program": "dft", "energy_above_hull_meV_per_atom": 56, "magnetic_order": "ferromagnetic", "kind_of_order_is_decided_in_this_method": false}, "notes_on_the_results": {"notes": ["The plasma frequency is 6.97 eV in the ab plane and 5.34 along c, with a root mean square of 6.47.", "The resistivity times λ is 7.48 × 10⁻¹⁶ Ω m² in the ab plane and 16.2 along c, with a harmonic mean of 9.11.", "The mean plasma frequency is 5.26 eV for the majority spin and 3.76 eV for the minority spin, which add in squares. In these sums the two spins have 0.13 and 0.41 states per eV and atom, with root-mean-square velocities of 10.9 and 4.47 × 10⁵ m/s. With one relaxation time, the current's spin polarisation is 32%, in favour of the majority spin.", "The remaining notes are on the crystal's structure and ground state.", "The magnetic order is undecided, since the lowest states are too close to rank with confidence."]}, "run_times": {"this_property": ["r²SCAN single point with band energies, 3 runs (4 atoms, 4,624 k-points, spin-polarised): from 28 s (bands at 140 k-points) to 56 s (bands at 320 k-points) on 16 vCPUs (Intel Xeon), summing to 2.3 min.", "BoltzTraP2, band interpolation and Boltzmann transport, 2 runs (4 atoms, 12 bands): 14 s (140 irreducible k-points) and 33 s (338 irreducible k-points) on 4 vCPUs (AMD EPYC).", "Together these used 40 vCPU-minutes."]}}